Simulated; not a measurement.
{"formula": "In2Se3", "space_group": "I4_1/amd", "property": "electric field gradients and quadrupole couplings", "method": {"name": "r²SCAN+rVV10", "program": "dft", "known_error": "In our tests on 74 crystals, 83 quadrupole couplings of various elements lay typically 10% from the measured ones, and within 25% four times in five, though small ones can be far off."}, "notes": ["The gradients are for atoms at rest. Vzz is the tensor's principal value of largest size. A coupling is the size of eQVzz/h, for the isotope's tabulated quadrupole moment Q (Stone, IAEA, INDC(NDS)-0833, 2021). A site's number counts its element's sites in the structure's order.", "Spin–orbit coupling is left out, which can move the gradients at and beside In. In our tests it moved some heavy elements' by next to nothing, and Bi's in Bi₂Se₃ by over half."], "caution": "The crystal's structure or ground state is in some doubt; see the notes after the results.", "values": {"sites": {"In1": {"Vzz_1e21_V_per_m2": -10.1, "asymmetry": 0.02, "Vzz_axis": "towards a neighbouring Se", "isotope": "115In", "quadrupole_coupling_size_MHz": 189, "highest_NQR_line_MHz": 31.5}, "In2": {"Vzz_1e21_V_per_m2": -1.73, "asymmetry": 0.37, "Vzz_axis": "at right angles to c", "isotope": "115In", "quadrupole_coupling_size_MHz": 32.3, "highest_NQR_line_MHz": 5.32}, "In3": {"Vzz_1e21_V_per_m2": 3.95, "asymmetry": 0.63, "Vzz_axis": "at 77° to its shortest bond (to Se)", "isotope": "115In", "quadrupole_coupling_size_MHz": 73.7, "highest_NQR_line_MHz": 11.9}, "Se1": {"Vzz_1e21_V_per_m2": -7.43, "asymmetry": 0.21}, "Se2": {"Vzz_1e21_V_per_m2": 17.1, "asymmetry": 0.22}, "Se3": {"Vzz_1e21_V_per_m2": 16.1, "asymmetry": 0.25}}}, "structure": {"origin_choice": 2, "cell": {"a": 8.008, "c": 33.854}, "sites": [["In", "8c", 0, 0, 0], ["In", "8e", 0, 0.25, 0.2046], ["In", "16h", 0, 0.0231, 0.6671], ["Se", "16h", 0, 0.0049, 0.0793], ["Se", "16h", 0, 0.0082, 0.7488], ["Se", "16h", 0, 0.0239, 0.4134]], "relaxed_in": "r²SCAN+rVV10", "starting_structure": "a guess, made by putting other elements into another crystal's structure, and relaxing or resizing it with learned potentials"}, "ground_state": {"method": "r²SCAN+rVV10", "program": "dft", "energy_above_hull_meV_per_atom": 0, "magnetic_order": "none"}, "notes_on_the_results": {"notes": ["By Löwdin's projections, In1's p orbital along the axis of Vzz holds 0.57 electrons, and the two across it 0.52 each on average; In2's p orbital along the axis of Vzz holds 0.52 electrons, and the two across it 0.50 each on average; In3's p orbital along the axis of Vzz holds 0.52 electrons, and the two across it 0.54 each on average. These counts move charge from anions to cations, so they compare only between sites with like neighbours, and to about 0.03 electron. In our tests an imbalance of under 0.2 electron followed the gradient poorly.", "The remaining notes are on the crystal's structure and ground state.", "At its size, the gap in r²SCAN+rVV10 is typically 20 to 40% too narrow, by our tests, and can be under half the real one."]}, "run_times": {"this_property": ["r²SCAN+rVV10 single point with electric field gradients (40 atoms, 75 k-points): 52 s on 16 vCPUs (Intel Xeon).", "r²SCAN+rVV10 single point (40 atoms, 75 k-points): 70 s on 16 vCPUs (Intel Xeon).", "Together these used 33 vCPU-minutes."]}}